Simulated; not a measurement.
{"formula": "BaMg2O3", "space_group": "Immm", "property": "relaxed structure and formation energy", "method": {"name": "r²SCAN", "program": "dft", "known_error": "On oxides and halides in our tests, it missed measured formation enthalpies by 0.07 eV per atom and volumes by 1% on average. Its competing phases and elements may have used one too. Put on one zero, their energies agreed within 0.13 meV per atom in nine of ten, but about one magnetic run in fifty ended in another state."}, "notes": ["A learned potential took the relaxation's first steps, and DFT finished it. No distortion of lower symmetry was looked for, except any that an order of spins or orbitals brings, so the crystal may be unstable against one.", "The hull is built from a list of measured and predicted phases of these elements, in the same method. Most of those were relaxed by a learned potential and then loosely by DFT, which in a few left the potential's cell as it was.", "A label such as O1 counts that element's sites, in the structure's order.", "The formation energy is relative to bcc Ba, hcp Mg and O₂ molecules.", "Our list of phases has no other structure of this formula, so none was compared.", "The gap in r²SCAN is typically 20 to 30% too narrow, by our tests."], "structure": {"cell": {"a": 3.593, "b": 4.175, "c": 10.579}, "sites": [["Ba", "2a", 0, 0, 0], ["Mg", "4i", 0, 0, 0.3089], ["O", "2c", 0.5, 0.5, 0], ["O", "4j", 0.5, 0, 0.2163]], "relaxed_in": "r²SCAN", "before_relaxation": {"source": "a calculated one from the Open Quantum Materials Database", "space_group": "Immm", "cell": {"a": 3.57, "b": 4.194, "c": 10.589}, "sites": [["Ba", "2a", 0, 0, 0], ["Mg", "4i", 0, 0, 0.3094], ["O", "2c", 0.5, 0.5, 0], ["O", "4j", 0.5, 0, 0.2149]]}}, "values": {"formation_energy_eV_per_atom": -2.855, "energy_above_hull_meV_per_atom": 46, "cohesive_energy_eV_per_atom": 5.19, "band_gap_eV": 3.75, "gap_is_direct": false, "least_direct_gap_eV": 4.02, "density_g_per_cm3": 4.9, "volume_Å3_per_atom": 13.22, "magnetic_order": "none", "dimensions_of_bonding": 3, "is_polar": false, "nearest_neighbours_Å": {"Mg–O": 2.02, "Ba–O": 2.75}, "neighbours": {"Ba": "8 O (4 at 2.75 and 4 at 2.91 Å) [BaO₈ cube; 4 more O at 3.66 Å]", "Mg": "5 O (1 at 2.02, 2 at 2.05 and 2 at 2.10 Å) [MgO₅ trigonal bipyramid]", "O1": "2 Mg at 2.02 Å (180° apart) and 4 Ba at 2.75 Å", "O2": "4 Mg (2 at 2.05 and 2 at 2.10 Å) and 2 Ba at 2.91 Å"}, "shortest_distances_of_other_pairs_Å": {"Mg–Mg": 3.02, "Ba–Mg": 3.27, "Ba–Ba": 3.59}, "lowest_mixture_of_other_formulas": [{"formula": "MgO", "space_group": "Fm-3m", "share_of_atoms": 0.667, "formation_energy_eV_per_atom": -2.973, "structure_is_from": "the Materials Project"}, {"formula": "BaO", "space_group": "Fm-3m", "share_of_atoms": 0.333, "formation_energy_eV_per_atom": -2.759, "structure_is_from": "the Materials Project"}], "energy_above_that_mixture_meV_per_atom": 46}, "notes_on_the_results": {"notes": ["Through its 8 O, Ba shares faces with 2 Ba, edges with 2 Ba and 10 Mg, and corners with 4 Ba and 4 Mg. Through its 5 O, Mg shares edges with 5 Ba and 4 Mg, and corners with 2 Ba and 5 Mg (Mg–O–Mg 123 to 180°).", "The relaxed crystal is itself among the listed phases, one from OQMD.", "No moments survive from a start with parallel spins.", "The band gap is indirect, from Γ to the zone-boundary point k = (0, 0, 1). The least direct gap lies at Γ. Here k is in the reciprocal axes of the conventional cell."]}, "run_times": {"relaxation_and_ground_state": ["The learned potential PET-MAD, first guess at the structure, which DFT may not use (6 atoms): 12 s on 4 vCPUs (AMD EPYC).", "r²SCAN single point, 2 runs (6 atoms): 7 s (128 k-points, spin-polarised) and 7 s (480 k-points) on 4 vCPUs (Intel Xeon 6975P-C).", "r²SCAN relaxation (6 atoms, 128 k-points, 6 steps): 6 s on 4 vCPUs (Intel Xeon 6975P-C).", "r²SCAN single point with band energies, 2 runs (6 atoms, 128 k-points): 4 s (bands at 8 k-points) and 7 s (bands at 136 k-points) on 4 vCPUs (AMD EPYC 9R45).", "Together these used 2.9 vCPU-minutes."]}}